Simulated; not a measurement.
{"what": "The passage of one Zn atom through monolayer 1H-MoSe₂ with two Se vacancies, one in each face and as close as they can be.", "series": ["Metals through monolayer 1H-MoSe₂ with two Se vacancies, one in each face and as close as they can be (the metal changes)", "Zn through openings in monolayer 1H-MoSe₂ (the opening changes)", "Zn through sheets with two chalcogen vacancies, one in each face and as close as they can be (the sheet changes)"], "method": "Plane-wave PAW DFT in our DFT code, with a smooth cutoff about 450 eV, Gaussian smearing of 0.01 eV, a dipole correction and a search for lower electronic states at each minimum and top. Structures, and every value that names no other method, are from r²SCAN+rVV10 on Γ alone, at its own lattice constant. The values of HSE06+rVV10, rev-vdW-DF2, RPBE are single points at those structures, and not their own minima or saddles. HSE06's rVV10 has our DFT code's own fitted damping. RPBE has no dispersion. Each value under energies includes the change that r²SCAN+rVV10 gave on a Γ-centred 3×3 k-mesh. The periodic cell is neutral, with one guest, and the sheet free-standing, with no substrate, metal film or field. Energies are static, with no zero-point or thermal terms, and with collinear spin and no spin–orbit coupling.", "search": "The learned potential PET-MAD-S 1.6 proposed the structures: it dropped the atom on up to ten spots of each face (or of one, where they're alike) and put it at 16 random places in the sheet, all within 2.5 Å of the defect's middle, and relaxed 14 ways through, of which 2 had their minima relaxed in DFT. The minima and tops given here were then relaxed in r²SCAN+rVV10, with every atom free and the cell fixed, the tops by a climbing elastic band. The atom was also dropped into the widest channel in r²SCAN+rVV10 itself. The path is the lowest over all those hops, which may be joined through copies by symmetry. Hops that looked far lower than the highest weren't climbed. No path was tried on which the atom stays behind in place of one of the sheet's, so a lower route may exist.", "lab_check": "The barriers are unchecked, as we found no measured one for a metal's passage through a known opening. Against related measurements, mostly on supported sheets or bulk crystals, r²SCAN+rVV10 missed two of our marks. Taking a top under the free atom's energy plus 0.3 eV as passable, it gave 4 of 5 reported outcomes (3 of them inferred with DFT's help), but not the only one that was blocked, Au at bilayer silica. For K on graphene it gave a binding 46% (0.46 eV) stronger, and a height just over 7% lower, than those on graphite, against marks of 25% and 7%. It met our marks on 6 bond lengths in graphene's holes (1.2% off on average; 4 are EXAFS fits of N-doped carbon powders) and on adatoms' sites and magnetism (5 of 6 right, but not Co's site).", "known_errors": "The search can miss a lower path or minimum. A second one, with other random starts and twice the effort, moved 5 of 58 random cases' barriers by over 0.1 eV: one down by 0.4 eV (53%), and four up by 8 to 14%. Another learned potential led DFT to a barrier over 0.1 eV lower in 2 of 27 (by 4 to 5%), and to such a deeper minimum in 1 of 28 (by 7% of its binding). Cells about twice as large moved 10 barriers by 0.05 eV on average (1.5% of their mean, but 45% of the smallest), and their binding energies by up to 7%, though the cases that depend most on the k-mesh weren't among them. In 4 cases VASP, on the same structures, differed by up to 0.02 eV in the barrier (at most 8%) and up to 0.13 eV in the binding energy (29% of that one).", "definitions": "A minimum counts if the guest has pulled none of the sheet's atoms from its place and lies within 3.3 Å of the defect's axis, or else only where no other was found. A landing is the lowest such one that an atom dropped from that side relaxed into, which can lie within the sheet, or at which the proposed paths stopped at over 2.2 Å from the middle on that side, if the way from there has the same top. A barrier is the path's top over that landing, so it leaves out the energy to get away again afterwards. The binding energy is the free atom's and the empty sheet's, less that of the deepest minimum that counts, which needn't lie on the path. A height is over the sheet's middle plane, as that lies about the atom. The solid metal is hcp Zn.", "empty_sheet": {"cell": "Mo27Se52", "unstrained_lattice_constant_A": 3.304, "faces_are_alike": true, "widest_straight_channel_radius_to_the_nuclei_A": 1.78, "cell_moment_muB": {"r²SCAN+rVV10": 0.0, "HSE06+rVV10": 0.0, "rev-vdW-DF2": 0.0, "RPBE": 0.0}, "highest_filled_and_lowest_empty_level_from_the_upper_vacuum_eV": {"r²SCAN+rVV10": [-5.6, -4.43], "HSE06+rVV10": [-5.84, -4.25]}, "about": "This is the lowest form that was found from starts near the plain cut. One whose atoms have hopped to other sites could be lower.", "largest_move_as_the_opening_relaxed_A": 0.28}, "free_atom_moment_muB": {"r²SCAN+rVV10": 0.0, "HSE06+rVV10": 0.0, "rev-vdW-DF2": 0.0, "RPBE": 0.0}, "outcome": "In r²SCAN+rVV10 the cell's moment is 0 μB at the upper landing and 2 at the top, so the barrier assumes that the spin changes freely on the way.", "energies": {"barrier_from_above_eV": {"r²SCAN+rVV10": 2.0, "HSE06+rVV10": 1.83, "rev-vdW-DF2": 2.46, "RPBE": 2.56}, "binding_energy_eV": {"r²SCAN+rVV10": 0.69, "HSE06+rVV10": 0.89, "rev-vdW-DF2": 0.25, "RPBE": -0.29}, "top_over_the_free_atom_eV": {"r²SCAN+rVV10": 1.31, "HSE06+rVV10": 0.94, "rev-vdW-DF2": 2.21, "RPBE": 2.85}, "deepest_minimum_over_the_solid_metal_eV": {"r²SCAN+rVV10": 1.0}, "top_over_the_solid_metal_eV": {"r²SCAN+rVV10": 3.0}, "deepest_minimum_over_an_adatom_on_the_perfect_sheet_eV": {"r²SCAN+rVV10": -0.49, "HSE06+rVV10": -0.66, "rev-vdW-DF2": -0.1, "RPBE": 0.15}, "top_over_an_adatom_on_the_perfect_sheet_eV": {"r²SCAN+rVV10": 1.51, "HSE06+rVV10": 1.17, "rev-vdW-DF2": 2.36, "RPBE": 2.72}}, "agreement": {"barrier_from_above": "The 4 functionals span 0.73 eV (36% of r²SCAN+rVV10's value), and agree on the sign.", "binding_energy": "The 4 functionals span 1.18 eV (171% of r²SCAN+rVV10's value), and differ in sign.", "top_over_the_free_atom": "The 4 functionals span 1.91 eV (146% of r²SCAN+rVV10's value), and agree on the sign."}, "rates": {"about": "log₁₀ of the passages a second of an atom at the upper landing, by Arrhenius's law with an assumed, and not calculated, attempt frequency of 10¹³ per second. It leaves out getting away on the far side, and the atom's leaving by easier ways.", "at_100_C": {"r²SCAN+rVV10": -14.0, "HSE06+rVV10": -11.7, "rev-vdW-DF2": -20.2, "RPBE": -21.6, "spread_in_decades": 9.9}, "at_400_C": {"r²SCAN+rVV10": -2.0, "HSE06+rVV10": -0.7, "rev-vdW-DF2": -5.4, "RPBE": -6.2, "spread_in_decades": 5.5}}, "landing_from_above": {"height_A": 1.89, "nearest_neighbours_A": {"Mo": [2.57, 2.61, 2.62]}, "guest_hirshfeld_moment_muB": 0.0, "guest_bader_charge_e": 0.29, "largest_move_of_a_sheet_atom_A": 0.26, "cell_moment_muB": {"r²SCAN+rVV10": 0.0, "HSE06+rVV10": 0.0, "rev-vdW-DF2": 0.0, "RPBE": 0.0}, "highest_filled_and_lowest_empty_level_from_the_upper_vacuum_eV": {"r²SCAN+rVV10": [-4.99, -4.35], "HSE06+rVV10": [-5.26, -4.16]}}, "top_of_the_path": {"height_A": -0.0, "nearest_neighbours_A": {"Mo": [2.34, 2.34, 2.38]}, "guest_hirshfeld_moment_muB": 0.13, "guest_bader_charge_e": -0.16, "sheet_bonds_opened": ["Mo–Mo from 2.82 to 4.30 Å", "Mo–Mo from 2.82 to 3.95 Å", "Mo–Mo from 2.82 to 3.95 Å"], "largest_move_of_a_sheet_atom_A": 0.8, "cell_moment_muB": {"r²SCAN+rVV10": 2.0, "HSE06+rVV10": 2.0, "rev-vdW-DF2": 2.0, "RPBE": 2.0}, "highest_filled_and_lowest_empty_level_from_the_upper_vacuum_eV": {"r²SCAN+rVV10": [-5.42, -4.61], "HSE06+rVV10": [-5.65, -4.49]}, "energy_of_bending_the_sheet_alone_eV": 3.55}, "path": {"about": "From above to below, in r²SCAN+rVV10, without the finer mesh. Energies count from the landing from above, and the images' include the smearing's entropy.", "steps": [{"minimum_eV": 0.0, "height_A": 1.89, "nearest_neighbours_A": {"Mo": [2.57, 2.61, 2.62]}}, {"hop": "climbed", "top_eV": 2.03, "images_height_A": [1.89, 1.7, 1.21, 0.68, -0.0, -0.84, -1.53, -1.89], "images_eV": [0.0, 0.2, 0.92, 1.69, 2.03, 1.54, 0.43, 0.0], "images_cell_moment_muB": [0.0, 0.0, 0.0, 2.0, 2.0, 2.0, 0.0, 0.0]}, {"minimum_eV": 0.0, "height_A": -1.89, "nearest_neighbours_A": {"Mo": [2.57, 2.61, 2.62]}}], "crosses_this_far_from_the_axis_A": 0.2}, "structures": {"about": "Cartesian positions in Å, from r²SCAN+rVV10, of the guest and of 24 of the sheet's atoms about its way.", "cell": [[14.866, 8.583, 0.0], [-14.866, 8.583, 0.0], [0.0, 0.0, 17.0]], "empty": ["Mo 3.24 -1.87 0.00", "Mo 1.41 0.81 0.00", "Se 3.15 0.02 1.65", "Se 3.15 0.02 -1.65", "Mo 4.89 0.96 0.00", "Mo -1.41 0.81 0.00", "Mo -3.28 3.76 0.00", "Se -1.59 2.72 1.65", "Se -1.59 2.72 -1.65", "Mo 0.00 3.74 0.00", "Se 1.59 2.72 1.65", "Se 1.59 2.72 -1.65", "Mo 3.28 3.76 0.00", "Mo -1.62 -4.72 0.00", "Mo -3.24 -1.87 0.00", "Se -1.56 -2.74 1.65", "Se -1.56 -2.74 -1.65", "Mo 1.62 -4.72 0.00", "Mo 0.00 -1.63 0.00", "Se 1.56 -2.74 1.65", "Se 1.56 -2.74 -1.65", "Mo -4.89 0.96 0.00", "Se -3.15 0.02 1.65", "Se -3.15 0.02 -1.65"], "landing_from_above": ["Zn 0.16 0.11 1.90", "Mo 3.28 -1.84 0.01", "Mo 1.64 0.94 -0.02", "Se 3.28 0.04 1.67", "Se 3.27 0.01 -1.67", "Mo 4.96 0.97 -0.02", "Mo -1.57 0.68 0.04", "Mo -3.26 3.74 0.01", "Se -1.58 2.70 1.65", "Se -1.56 2.68 -1.61", "Mo 0.05 3.76 0.01", "Se 1.68 2.82 1.67", "Se 1.65 2.83 -1.67", "Mo 3.32 3.81 -0.02", "Mo -1.66 -4.74 0.01", "Mo -3.31 -1.91 0.02", "Se -1.68 -2.82 1.70", "Se -1.64 -2.79 -1.65", "Mo 1.61 -4.69 0.01", "Mo -0.20 -1.70 0.04", "Se 1.55 -2.72 1.65", "Se 1.54 -2.69 -1.61", "Mo -4.93 0.93 0.01", "Se -3.29 -0.04 1.70", "Se -3.24 -0.02 -1.66"], "top_of_the_path": ["Zn 0.00 0.19 0.00", "Mo 3.28 -1.87 0.00", "Mo 2.15 1.13 0.00", "Se 3.44 -0.04 1.75", "Se 3.44 -0.04 -1.75", "Mo 5.05 0.89 0.00", "Mo -2.15 1.12 0.00", "Mo -3.29 3.88 0.00", "Se -1.69 2.89 1.72", "Se -1.69 2.89 -1.72", "Mo 0.00 3.70 0.00", "Se 1.69 2.89 1.72", "Se 1.69 2.89 -1.72", "Mo 3.29 3.88 0.00", "Mo -1.70 -4.76 0.00", "Mo -3.29 -1.87 0.00", "Se -1.68 -2.86 1.70", "Se -1.68 -2.86 -1.70", "Mo 1.70 -4.75 0.00", "Mo 0.00 -2.19 0.00", "Se 1.68 -2.86 1.70", "Se 1.68 -2.86 -1.70", "Mo -5.05 0.89 0.00", "Se -3.44 -0.04 1.75", "Se -3.44 -0.04 -1.75"]}, "run_times": ["relaxation with r²SCAN+rVV10 in our DFT code (3 atoms): 7 s on 8 vCPUs (AMD EPYC).", "starting structures, relaxed by the learned potential PET-MAD-S 1.6 (79 atoms): 41 s on 4 vCPUs (AMD EPYC).", "r²SCAN+rVV10 relaxations in our DFT code, with searches for lower electronic states, 17 runs (79 to 80 atoms): 153 to 495 s each on 16 vCPUs (AMD EPYC, Intel Xeon).", "a search for resting places and paths, by the learned potential PET-MAD-S 1.6 (80 atoms): 838 s on 8 vCPUs (Intel Xeon).", "r²SCAN+rVV10 climbing elastic band in our DFT code, with a search for lower electronic states at its top, 4 runs (80 atoms): 2,532 to 4,741 s each on 16 vCPUs (Intel Xeon).", "single points in our DFT code, with searches for lower electronic states, by r²SCAN+rVV10, rev-vdW-DF2, RPBE, 4 runs (1 to 80 atoms): 27 to 2,640 s each on 16 vCPUs (AMD EPYC, Intel Xeon).", "HSE06+rVV10 single point in our DFT code, started from r²SCAN+rVV10's, with searches for lower electronic states, 2 runs (80 atoms): 4,042 to 4,789 s each on 16 vCPUs (Intel Xeon).", "single points in our DFT code, with searches for lower electronic states, by r²SCAN+rVV10 (79 atoms): 633 s on 16 vCPUs (AMD EPYC).", "HSE06+rVV10 single point in our DFT code, started from r²SCAN+rVV10's, with searches for lower electronic states, 2 runs (1 to 79 atoms): 12 to 49 s each on one H200.", "r²SCAN+rVV10 relaxation of the solid metal in our DFT code (2 atoms): 20 s on 8 vCPUs (AMD EPYC)."]}